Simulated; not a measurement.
{"formula": "Ti2AuGa3", "space_group": "Imm2", "property": "Mössbauer parameters", "of": {"nucleus": "197Au"}, "method": {"name": "r²SCAN", "program": "dft", "known_error": "Those of linear gold(I) were 11 to 38% too small, and those of square-planar gold(III) up to 1.9 mm/s off, most of all where the measured one is near zero."}, "notes": ["Spin–orbit coupling is left out, which can move the gradients at and beside Au. In our tests it moved some heavy elements' by next to nothing, and Bi's in Bi₂Se₃ by over half.", "The line was fitted to shifts from −1.47 to +2.45 mm/s, so one outside that range may be further off."], "structure": {"cell": {"a": 4.337, "b": 5.881, "c": 7.464}, "sites": [["Ti", "4d", 0, 0.2471, 0], ["Au", "2a", 0, 0, 0.335], ["Ga", "2a", 0, 0, 0.6702], ["Ga", "2b", 0, 0.5, 0.3319], ["Ga", "2b", 0, 0.5, 0.6653]], "relaxed_in": "r²SCAN", "starting_structure": "a guess, made by putting other elements into a known structure and scaling its cell"}, "values": {"sites": {"Au": {"isomer_shift_mm_per_s": null, "quadrupole_splitting_mm_per_s": 0.71, "Vzz_1e21_V_per_m2": 6.68, "asymmetry": 0.23, "Vzz_axis": "along b"}}}, "ground_state": {"method": "r²SCAN", "program": "dft", "energy_above_hull_meV_per_atom": 56, "magnetic_order": "none"}, "notes_on_the_results": {"notes": ["The parameters are for atoms at rest. Velocities are for the γ ray of 77.3 keV. The splitting has the sign of eQVzz, for the ground level's tabulated quadrupole moment Q of +547 mb (Stone, IAEA, INDC(NDS)-0833, 2021).", "At Au the isomer shift comes out as +3.73 mm/s.", "By Löwdin's projections in the DFT code, Au's d orbitals hold 9.52 electrons, and dxy + dx²−y² − (dxz + dyz)/2 − dz² is −0.07, with z along the axis of Vzz. These counts move charge from anions to cations, so they compare only between sites with like neighbours, and to about 0.03 electron. A positive imbalance makes Vzz more positive, but uneven p orbitals, which aren't counted, often outweigh it.", "The isomer shift is against a source in Pt, from the density at the nucleus by a straight line that is fitted to the measured shifts of 12 sites. It misses those by nearly a fifth of their range, so the shift isn't given as a value.", "The remaining notes are on the crystal's structure and ground state.", "The crystal's relaxation began in space group Cm with 6 atoms in the primitive cell, and ended within 0.03 Å of the higher symmetry of space group Imm2."]}, "run_times": {"this_property": ["r²SCAN single point with electric field gradients (6 atoms, 4,356 k-points): 31 s on 16 vCPUs (Intel Xeon).", "r²SCAN single point with electric field gradients on a coarser k-mesh as a check (6 atoms, 2,112 k-points): 2.0 min on 4 vCPUs (Intel Xeon).", "r²SCAN single point (6 atoms, 972 k-points): 58 s on 4 vCPUs (AMD EPYC).", "Together these used 20 vCPU-minutes."]}}